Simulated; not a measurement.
{"formula": "Ba3HfF10", "space_group": "Cmcm", "property": "point defect", "of": {"defect": "Ni on Hf's site"}, "method": {"name": "r²SCAN supercell at one k-point, searched from several starting structures in PBEsol, corrected for its size, and set against HSE06's band edges", "program": "VASP 6.6.1, with our DFT code for the band edges and the permittivity, and pydefect 0.10.1 for the correction", "known_error": "Twenty-nine levels of Ti to Cu, nearly all in tetrahedral semiconductors, were 0.2 eV from measured ones on average, but both in gaps of over 3.5 eV were 0.8 too high; formation energies were 0.5 eV off for Schottky and Frenkel pairs, nearly all in halides, and a like calculation of neutral oxygen vacancies was 0.8 eV off."}, "notes": ["Charges from +2 to −4 were calculated, in a supercell of 56 atoms whose images lie 10.6 Å apart. There, at one mean-value k-point, away from Γ, VASP relaxed 36 defect structures with PBEsol, and then, with r²SCAN, the best at each charge that the defect held. A relaxation stops, often at its first step in the second functional, once it is predicted to gain under 4 meV more in the first or 8 meV in the second, and that gain is counted. One that runs out of steps may have up to 50 meV left. The size correction (after Kumagai and Oba) uses a static permittivity of 8.1 to 13.9 by axis.", "Only the nearest neighbours are listed, so longer bonds may be left out.", "The remaining notes are on the crystal's structure and ground state.", "The gap of a halide in r²SCAN is typically 25 to 35% too narrow, by our tests."], "caution": "Some of these results are doubtful; see the notes after them.", "structure": {"cell": {"a": 10.964, "b": 13.302, "c": 6.084}, "sites": [["Ba", "4c", 0, 0.1117, 0.25], ["Ba", "8g", 0.2133, 0.3884, 0.25], ["Hf", "4c", 0, 0.68, 0.25], ["F", "8e", 0.1387, 0, 0], ["F", "8f", 0, 0.3976, 0.0394], ["F", "8g", 0.1621, 0.5961, 0.25], ["F", "16h", 0.1165, 0.2315, 0.5412]], "relaxed_in": "r²SCAN", "starting_structure": "a guess, made by putting other elements into another crystal's structure, and relaxing or resizing it with learned potentials"}, "values": {"stable_charges": null, "transition_levels": null}, "ground_state": {"method": "r²SCAN", "program": "our DFT code", "energy_above_hull_meV_per_atom": 4, "magnetic_order": "none"}, "notes_on_the_results": {"notes": ["The band edges are HSE06's, by our DFT code, 9.0 eV apart. Aligned by the mean electrostatic potential, HSE06's valence-band top lies 1.06 eV below r²SCAN's, and its conduction-band bottom 0.57 eV above r²SCAN's, whose gap is 7.33 eV with the supercell's settings. These values leave out spin–orbit coupling, which hardly changes the ground state's gap. Unless it is said below, a deep level stays put while those edges move, so its depth changes by that edge's shift.", "The defect's levels aren't settled, since at a charge of −4 a run didn't finish or didn't settle.", "The study goes on without counting those runs of the defect, so none of the numbers below is settled. That leaves no calculated state at a charge of −4, though one there may be stable. It may lie far lower, so any formation energy below may be far too high, and any charge beyond those that were calculated is a guess. As the Fermi level rises through the gap, the defect's charge goes from +2 to +1, then 0, then −1, then −2, then −3. (+2/+1) lies 1.32 eV above the valence-band top and 7.63 eV below the conduction-band bottom. (+1/0) lies 1.86 eV above the valence-band top and 7.09 eV below the conduction-band bottom. (0/−1) lies 2.47 eV above the valence-band top and 6.48 eV below the conduction-band bottom. (−1/−2) lies 3.76 eV above the valence-band top and 5.19 eV below the conduction-band bottom. (−2/−3) lies 8.19 eV above the valence-band top and 0.76 eV below the conduction-band bottom.", "At a charge of −2, with two unpaired electrons and 89% of the atoms' spin on one Ni, it has 5 F at 1.94 to 2.01 Å, where Hf had 8 F at 2.04 to 2.15 Å (of which 3 F are now 2.96 to 3.29 Å away), and lies 0.7 Å off the site. At a charge of −3, with one unpaired electron and 92% of the atoms' spin on one Ni, it has 5 F at 2.01 to 2.43 Å, where Hf had 8 F at 2.04 to 2.15 Å (of which 3 F are now 3.16 to 3.36 Å away), and lies 0.6 Å off the site, and 4 F atoms have moved 0.7 to 0.8 Å away from the defect's site. At a charge of −1, with one unpaired electron and 79% of the atoms' spin on one Ni, it has 5 F at 1.79 to 1.92 Å, where Hf had 8 F at 2.04 to 2.15 Å (of which 3 F are now 2.89 to 3.34 Å away), and lies 0.7 Å off the site. At a charge of 0, it has 6 F at 1.76 to 1.80 Å, where Hf had 8 F at 2.04 to 2.15 Å (of which 2 F are now 3.50 Å away), and lies 0.6 Å off the site, and 4 F atoms have moved 0.9 to 1.1 Å off their sites. At a charge of +1, with one unpaired electron and 84% of the atoms' spin on three F, it has 6 F at 1.77 to 1.81 Å, where Hf had 8 F at 2.04 to 2.15 Å (of which 2 F are now 3.33 Å away), and lies 0.4 Å off the site, and one F atom has moved 2.1 Å off its site.", "Formation energy, not settled: −0.55 eV with the Fermi level in mid-gap (−1.01 eV at the valence-band top and −10.26 eV at the conduction-band bottom), under the conditions of growth that favour the defect most, with chemical potentials, counted from the elements at 0 K, of −4.91 eV for Ni and −16.70 eV for Hf, in equilibrium with solid BaF₂ from the Materials Project, solid Ba₂HfF₈ (structure by analogy) and solid BaNiF₆ from the Materials Project. Where the energy is below zero, the defect would form until it had moved the Fermi level. These energies put the crystal 4 meV per atom above its competing phases of other formulas, which is within the functional's error, so it is taken as level with them, which narrows the chemical potentials' range or fixes them.", "At a charge of −1 the defect can capture an electron from the conduction-band bottom, which frees 5.19 eV. Its luminescence isn't settled, since its levels aren't, so these numbers are only for information. The atoms then move, by 2.9 amu^½ Å in mass-weighted distance, and give 1.86 eV to phonons, so the emission peaks at 3.33 eV. Of that relaxation, 0.60 eV is the correction for the cell's size, mostly for the ions' polarisation beyond it. The motion and its forces are only those within the cell. By the forces that set off that motion, the phonons' mean energy is 63 meV, and so the Huang–Rhys factor is 30. That makes the band 0.80 eV wide at half its height in the cold, and 0.88 eV at 300 K. The two states' parabolas cross 1.5 eV up, which is the classical barrier to capture without light. Any error in HSE06's gap passes into these energies.", "At a charge of 0 and −4 at least one starting structure didn't settle, or rearranged the whole cell, and is left out. Where Ni has a partly filled d or f shell, its levels are less sure, since r²SCAN misplaces such a shell."]}, "run_times": {"this_property": ["Our DFT code, r²SCAN single point (28 atoms, 24 k-points): 13 s on 4 vCPUs (AMD EPYC).", "Our DFT code, HSE06 single point with band energies (28 atoms, 3×3×3 k-mesh, bands at 1 k-point): 2.8 min on 16 vCPUs (AMD EPYC).", "Our DFT code, r²SCAN single point with band energies (28 atoms, 54 k-points, bands at 4 k-points): 26 s on 4 vCPUs (AMD EPYC).", "Our DFT code, r²SCAN DFPT Γ-point phonons, permittivity and Born charges with their ground state (28 atoms, 24 k-points, further k-points of its own for the field's response): 64 s on 16 vCPUs (AMD EPYC).", "pydefect, finite-size charge corrections, 35 runs: 2 to 3 s each on 4 vCPUs, summing to 84 s.", "Its runs, timed or not, include those on the perfect crystal, and any on an element, but not those behind its hull of competing phases."]}}